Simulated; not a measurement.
{"series": "Substitutional Ni at the 90° Shockley partial (double period) in diamond-cubic elements", "what_changes": "the host", "about": "These values are gathered from the members' own records, and the series may have further members that aren't given here. A pair of members is compared in the methods that have both. The methods disagree on it if two put it in opposite orders, each by more than any stated margin, and it's otherwise too close to tell if one is within that margin. Signs are counted likewise. A percentage is null where the mean size is within the margin. Agreement between methods doesn't show that they're right.", "quantities": [{"quantity": "the binding energy at the best place found, with the Fermi level at mid-gap unless a note says otherwise, in eV (positive for attraction)", "methods_and_checks": ["Plane-wave PAW DFT, on periodic arrays of dislocations 1 to 4 nm apart. r²SCAN relaxed the structures, and the other methods are single points. This kind of calculation missed its small check against measurements. In Si, r²SCAN binds neutral O 44% and neutral B 90% more strongly than measured, and neutral Au 53% more weakly, though measurements average over sites. A weaker check of sites, mostly against images of nitride alloys, passed with 9 of 10: in eight cases in GaN, AlN and diamond (four from one experiment) r²SCAN puts the solute on the observed side of the core, as its size alone would, and in GaN it picks the dislocation that gathers more Al, but not the one that gathers more Mg. Binding energies in other hosts, and the charge levels, are unchecked."], "members": [{"member": "diamond", "note": "Its charge is 0 at the core and −1 in the perfect crystal.", "r²SCAN": 3.79, "HSE06": 3.75, "dielectric-dependent r²SCAN hybrid": 3.64}, {"member": "Si", "note": "Its charge is 0 at the core and −1 in the perfect crystal.", "r²SCAN": 1.14, "HSE06": 1.3, "dielectric-dependent r²SCAN hybrid": 1.15}, {"member": "Ge", "note": "Its charge is −2 at the core and −1 in the perfect crystal. Its record lists doubts.", "r²SCAN": 0.87, "HSE06": 1.06, "dielectric-dependent r²SCAN hybrid": 0.9}], "agreement": {"margin": 0.03, "all methods": {"on_each_member's_sign": {"agree": 3, "disagree": 0}, "on_each_pair's_order": {"agree": 3, "disagree": 0}}, "HSE06 against r²SCAN": {"on_each_member's_sign": {"agree": 3, "disagree": 0}, "on_each_pair's_order": {"agree": 3, "disagree": 0}, "mean_difference": 0.103, "mean_absolute_difference_as_percent_of_the_mean_size": 6.7, "mean_absolute_difference_in_changes_between_members_as_percent_of_their_mean_size": 7.9}, "dielectric-dependent r²SCAN hybrid against r²SCAN": {"on_each_member's_sign": {"agree": 3, "disagree": 0}, "on_each_pair's_order": {"agree": 3, "disagree": 0}, "mean_difference": -0.0367, "mean_absolute_difference_as_percent_of_the_mean_size": 3.3, "mean_absolute_difference_in_changes_between_members_as_percent_of_their_mean_size": 6.2}}}]}